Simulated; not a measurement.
{"formula": "Ag2Al2Se3S", "space_group": "C2", "property": "surface energy and band edges", "of": {"face": "(2 0 -1)", "terminations": ["Ag, with S at 0.56 Å beneath it as cut", "Se, with Al at 0.42 Å beneath it as cut"]}, "method": {"name": "r²SCAN on a slab, with HSE06 for the band edges that are marked so", "program": "dft", "known_error": "In our tests on ten faces, ionisation energies were on average 0.4 eV off in HSE06 and 0.8 in r²SCAN, and up to 1.1 and 1.7 too low (MgO), and seven faces' affinities 0.3 and 0.4 eV off on average, and up to 0.9 and 1.2; the surface energy is untested."}, "notes": ["The cut breaks 8.1 Ag–Se (2.65 to 2.69 Å) and 2.7 Al–S (2.27 Å) bonds per nm², for the two new faces together.", "The slab's two sides differ, so its energy and stress are their means, and any pair of numbers is in the order of the terminations.", "The slab is bare and stoichiometric. A learned potential (PET-OMat) chose its cut and starting positions, from which r²SCAN relaxed it, with its middle held. A reconstruction may have been missed.", "The remaining notes are on the crystal's structure and ground state.", "r²SCAN puts Cu's and Ag's filled d levels too high, so such a compound's gap is typically 0.6 to 1.1 eV too narrow, and can close."], "structure": {"cell": {"a": 12.223, "b": 5.982, "c": 5.883, "beta": 118.28}, "sites": [["Ag", "4c", 0.1158, 0, 0.8415], ["Al", "4c", 0.1233, 0.489, 0.3775], ["Se", "2a", 0, 0.7069, 0], ["Se", "4c", 0.2539, 0.7348, 0.7204], ["S", "2b", 0, 0.296, 0.5]], "relaxed_in": "r²SCAN", "starting_structure": "a calculated one from the Open Quantum Materials Database", "slab": {"atoms": 32, "thickness_A": 20.6, "surface_cell": {"a": 5.98, "b": 6.84, "gamma": 115.9}}}, "values": {"mean_surface_energy_J_per_m2": 0.46, "ionisation_energy_eV": [5.89, 6.16], "electron_affinity_eV": [3.93, 4.2], "ionisation_energy_hse06_eV": [6.27, 6.57], "electron_affinity_hse06_eV": [3.77, 4.07], "mean_tensile_surface_stress_averaged_over_directions_N_per_m": -0.1, "outer_atoms_move_out_from_slab_middle_A": [{"Ag": -0.8}, {"Se": -0.06}]}, "ground_state": {"method": "r²SCAN", "program": "dft", "energy_above_hull_meV_per_atom": 3, "magnetic_order": "none"}, "run_times": {"this_property": ["The learned potential PET-OMat, first guess at the structure, which DFT may not use (8 atoms): 9 s on 4 vCPUs (AMD EPYC).", "The learned potential PET-OMat, screening and relaxations of candidate slabs, 3 runs (at most 128 atoms): from 63 s (1 face) to 8.3 min (15 faces) on 16 vCPUs (AMD EPYC), summing to 11 min.", "r²SCAN single point, 12 runs (12 k-points, cell with vacuum): from 16 s (24 atoms) to 35 s (32 atoms) on 16 vCPUs (AMD EPYC), summing to 4.7 min.", "r²SCAN single point, 7 runs: from 14 s (8 atoms, 60 k-points) to 27 s (24 atoms, 6 k-points, cell with vacuum) on 4 vCPUs (AMD EPYC), summing to 2.5 min.", "r²SCAN relaxation in a fixed cell, 8 runs (9 k-points, cell with vacuum): from 23 s (24 atoms, 5 steps) to 42 s (32 atoms, 5 steps) on 16 vCPUs (AMD EPYC), summing to 4.3 min.", "r²SCAN single point with band energies, 4 runs (32 atoms, 12 k-points, bands at 29 k-points, cell with vacuum): 63 to 77 s each on 16 vCPUs (AMD EPYC), summing to 4.8 min.", "r²SCAN single point with band energies, 2 runs (8 atoms, bands at 1 k-point): 11 s (42 k-points) and 12 s (60 k-points) on 4 vCPUs (AMD EPYC).", "HSE06 single point with band energies (8 atoms, 60 k-points, bands at 3 k-points): 26 s on 16 vCPUs (AMD EPYC).", "HSE06 single point, 4 runs (24 atoms, 6 k-points, cell with vacuum): 5.8 to 6.8 min each on 16 vCPUs (AMD EPYC), summing to 25 min.", "Together these used 13 vCPU-hours.", "These runs were for 4 cuts of its faces together."]}}